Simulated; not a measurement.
{"formula": "SrSc2O4", "space_group": "C2/c", "property": "orbital make-up of the electronic states", "method": {"name": "r²SCAN, with Löwdin's projections of the states", "program": "our DFT code", "known_error": "In our tests on 61 crystals, our DFT code and VASP agreed within 0.05 eV on a centre and 1 point on a share nine times in ten, but another choice of orbitals often changes a share by 10 to 60% of itself, and typically moves a centre by 0.1 eV, or by 0.3 for an early metal's d and 0.7 for a metal's p."}, "notes": ["Our DFT code projects the states on free atoms' orbitals, made orthogonal by Löwdin's method, and our own script averages over energy, so counts and shares are approximate.", "A shell's centre is the mean energy of the middle 80% of its filled states, over all its element's atoms, and its marks are the means around their 10% and 90% points. Its count includes its share of the bonds, so a formally empty shell has one too.", "What a shell has below the lowest energy that is counted, as in the 2s bands of N, O and F, is left out, so its count can be short.", "Energies are from the valence-band top, and states are counted down to −12 eV. A shell may have gaps between its marks, so its centre is a mean and needn't be a level. Weight in a distant band can pull a mark far out, and the centre too.", "The shares of the highest filled and the lowest empty state are means over any states that are degenerate with them. Those within 0.3 eV can differ, since a flatter band nearby can outweigh that state.", "The rest of the states lies in shells that aren't named, such as most elements' outer s, or in no orbital, as between the atoms. Most metals' empty p shells aren't projected on, so their neighbours' counts and shares take in part of that weight.", "The empty d shell of Sr is projected on for the shares, and not for the counts.", "The d shells of Sr and Sc are wide enough to take in part of the neighbours' states, so their weight in the filled states can be too high.", "The remaining notes are on the crystal's structure and ground state.", "The gap in r²SCAN is typically 20 to 30% too narrow, by our tests."], "caution": "The crystal's structure or ground state is in some doubt; see the notes after the results.", "values": {"filled_shells": {"Sc 3d": {"electrons_per_atom": 1.2, "centre_eV": -2.18, "lower_mark_eV": -3.1, "upper_mark_eV": -1.0}, "O 2p": {"electrons_per_atom": 5.1, "centre_eV": -1.63, "lower_mark_eV": -2.9, "upper_mark_eV": -0.4}}, "shares_within_0.3_eV_of_the_valence_band_top_percent": {"O 2p": 94, "Sc 3d": 2, "Sr 4d": 2, "the rest": 2}, "shares_within_0.3_eV_of_the_conduction_band_bottom_percent": {"Sc 3d": 85, "O 2p": 9, "Sr 4d": 3, "the rest": 3}, "shares_of_the_highest_filled_state_percent": {"O 2p": 95, "Sr 4d": 2, "Sc 3d": 1, "the rest": 2}, "shares_of_the_lowest_empty_state_percent": {"Sc 3d": 86, "O 2p": 7, "Sr 4d": 4, "the rest": 3}}, "structure": {"cell": {"a": 9.683, "b": 5.715, "c": 20.298, "beta": 90.32}, "sites": [["Sr", "4e", 0, 0.3787, 0.25], ["Sr", "8f", 0.1645, 0.1195, 0.6453], ["Sc", "8f", 0.0035, 0.3738, 0.4297], ["Sc", "8f", 0.1642, 0.1251, 0.947], ["Sc", "8f", 0.1688, 0.1229, 0.8054], ["O", "4a", 0, 0, 0], ["O", "4e", 0, 0.9498, 0.25], ["O", "8f", 0.0536, 0.336, 0.8756], ["O", "8f", 0.1242, 0.1467, 0.3796], ["O", "8f", 0.1521, 0.45, 0.9974], ["O", "8f", 0.1687, 0.3072, 0.1252], ["O", "8f", 0.2172, 0.3998, 0.7487]], "relaxed_in": "r²SCAN", "starting_structure": "a calculated one from the Alexandria database"}, "ground_state": {"method": "r²SCAN", "program": "our DFT code", "energy_above_hull_meV_per_atom": 29, "magnetic_order": "none"}, "notes_on_the_results": {"notes": ["The remaining notes are on the crystal's structure and ground state.", "The crystal lies 29 meV per atom above another structure of this formula, one from the Materials Project in space group Pnma."]}, "run_times": {"this_property": ["Our DFT code, r²SCAN single point with density of states, 2 runs (42 atoms, 75 k-points, 363-point k-mesh for the density of states): 2.1 to 2.3 min each on 16 vCPUs (AMD EPYC).", "Of these, the runs added for the analysis of the shells (methods run: r²SCAN) used 37 vCPU-minutes.", "Of these, the runs added for the analysis of the band edges (methods run: r²SCAN) used 34 vCPU-minutes.", "A calculation may also rest on runs that weren't added for it."]}}